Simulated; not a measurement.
{"formula": "PdIrO4", "space_group": "P2/m", "property": "Bader charges", "method": {"name": "r²SCAN, with Bader's analysis of the density", "program": "our DFT code", "known_error": "In our tests on over 100 crystals, our DFT code's and VASP's mean charges of an element differed by 0.01 e in the median, and by about 0.3 e at most, in perchlorates, where our DFT code's match a calculation with all the electrons."}, "notes": ["A Bader charge is not an oxidation state: in a salt it's usually smaller, and in an alloy it also counts how the atoms share the space.", "Our own script averages the atoms' charges, and gives any maximum of the density on a bond between two like atoms of a non-metal or metalloid to those atoms.", "Electrons between the atoms, as in an electride, count as an atom's unless the density has a maximum there.", "The values leave out spin–orbit coupling.", "The remaining notes are on the crystal's structure and ground state.", "Without a U, r²SCAN can turn an insulating oxide or halide with moments into a metal.", "The magnetic orders were compared without spin–orbit coupling, which is strong on Ir, and can change which is lowest.", "r²SCAN can give a metal moments that are too large, or that the real one lacks, and can choose the wrong order."], "caution": "The crystal's structure or ground state is in some doubt; see the notes after the results.", "structure": {"cell": {"a": 4.431, "b": 3.162, "c": 4.568, "beta": 90.34}, "sites": [["Pd", "1a", 0, 0, 0], ["Ir", "1h", 0.5, 0.5, 0.5], ["O", "2m", 0.2841, 0, 0.6617], ["O", "2n", 0.2284, 0.5, 0.1719]], "relaxed_in": "r²SCAN", "starting_structure": "a calculated one, made by putting other elements into a structure from the Materials Project or the Crystallography Open Database and relaxing it with the learned potential PET-OMat"}, "values": {"mean_charges_e": {"Pd": 1.48, "Ir": 1.98, "O": -0.86}, "mean_basin_volumes_Å3": {"Pd": 11.3, "Ir": 11.7, "O": 10.2}}, "ground_state": {"method": "r²SCAN", "program": "our DFT code", "energy_above_hull_meV_per_atom": 0, "magnetic_order": "antiferromagnetic"}, "notes_on_the_results": {"notes": ["The remaining notes are on the crystal's structure and ground state.", "The crystal's relaxation began in space group Cmmm with 6 atoms in the primitive cell, and didn't keep that symmetry.", "Against the structure on which the magnetic orders were first compared, the lowest one's relaxation strains the crystal by up to 1.6% and shifts atoms by up to 0.18 Å.", "Spin–orbit coupling takes the ground state's density of states at the Fermi level from 0.18 to 0.28 per eV per atom."]}, "run_times": {"this_property": ["Our DFT code, r²SCAN single point with Bader charges (12 atoms, 640 k-points, spin-polarised): 33 s on 16 vCPUs (AMD EPYC)."]}}